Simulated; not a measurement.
{"formula": "La3In7", "space_group": "Cmmm", "property": "plasma frequency and Fermi velocity", "method": {"name": "r²SCAN", "program": "The DFT code and BoltzTraP2 26.3.1", "known_error": "In our tests on 28 metals, its plasma frequencies missed the measured ones by 13% in the median and were mostly too high, most of all in the magnets Fe and FeSn, at 1.7 and 2.6 times the measured."}, "notes": ["BoltzTraP2 interpolated the bands from 2388 irreducible k-points. The sums over the Fermi surface are at 300 K, without spin–orbit coupling. The plasma frequency is Drude's, unscreened. All electrons are taken to have one mean free path λ, which isn't calculated. Correlations that make electrons heavier are left out."], "values": {"plasma_frequency_eV": 3.14, "rms_fermi_velocity_1e5_m_per_s": 4.11, "resistivity_times_mean_free_path_1e-16_ohm_m2": 24.0, "lowest_plasma_frequency_eV": 2.76, "highest_plasma_frequency_eV": 3.74, "resistivity_times_mean_free_path_along_best_axis_1e-16_ohm_m2": 17.9, "resistivity_times_mean_free_path_along_worst_axis_1e-16_ohm_m2": 32.2}, "structure": {"cell": {"a": 4.804, "b": 24.129, "c": 4.784}, "sites": [["La", "2a", 0, 0, 0], ["La", "4i", 0, 0.1938, 0], ["In", "2c", 0.5, 0, 0.5], ["In", "4i", 0, 0.4009, 0], ["In", "4j", 0, 0.0988, 0.5], ["In", "4j", 0, 0.3034, 0.5]], "relaxed_in": "r²SCAN", "starting_structure": "a calculated one from the Open Quantum Materials Database"}, "ground_state": {"method": "r²SCAN", "program": "dft", "energy_above_hull_meV_per_atom": 55, "magnetic_order": "none"}, "notes_on_the_results": {"notes": ["The plasma frequency is 3.74 eV along a, 2.82 along b and 2.76 along c, with a root mean square of 3.14. On their own k-mesh, these sums have 0.62 states per eV and atom at the Fermi level.", "The resistivity times λ is 17.9 × 10⁻¹⁶ Ω m² along a, 26.2 along c and 32.2 along b, with a harmonic mean of 24.0."]}, "run_times": {"this_property": ["r²SCAN single point with band energies, 10 runs (10 atoms, 160 k-points): from 16 s (bands at 61 k-points) to 69 s (bands at 320 k-points) on 16 vCPUs, summing to 5.8 min.", "BoltzTraP2, band interpolation and Boltzmann transport, 5 runs (10 atoms, 6 bands): from 4 s (61 irreducible k-points) to 39 s (2,388 irreducible k-points) on 4 vCPUs (AMD EPYC), summing to 60 s.", "Together these used 97 vCPU-minutes."]}}